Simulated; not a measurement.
{"material": "MgCl₂ on GaS, antiparallel", "series": ["One layer on GaS, antiparallel, on a common lattice: the upper layer changes", "MgCl₂ on one layer, antiparallel, on a common lattice: the lower layer changes"], "method": "Plane-wave PAW DFT in VASP, with static nuclei and a dipole correction, for a free-standing stack. It's relaxed in r²SCAN+rVV10 at 480 eV and 12×12 k-points, and again in each of rev-vdW-DF2, optB86b-vdW and LDA, on that method's own lattice. The layers are strained to one lattice, at which their tensions cancel, so there is no moiré. HSE06-D3(BJ) gives single points on the r²SCAN+rVV10 structures, at 350 eV and 9×9 k-points. Levels are generalised Kohn–Sham ones, on the mesh and the lines of symmetry, or for HSE06 on its mesh and at the main method's edges and valleys. Spin–orbit coupling is left out unless it's named, and starts with spin were tried in r²SCAN+rVV10. Each layer's type of structure is assumed, and it may never have been made in that form. The whole upper layer is shifted along the cell's long diagonal, and at each shift only its mean place in the plane is held. Each stacking keeps its symmetry, which in the hollows is threefold. Barriers and stresses are read from a Fourier series through those energies and slopes. Real bilayers switch by moving their walls, so the barrier gives no coercive field. The FFT grids are set by hand, so that compared runs share them, and VASP warns wherever one is under its accurate size.", "definitions": "In the eclipsed stacking the facing anions lie over each other, and the hollow ones are a third and two thirds of the cell's long diagonal from it. A stacking's letters are its planes' sites from the bottom, with capitals for the anions and a space between layers. Two layers are parallel if the sites run the same way from the first plane of each to its second. The binding energy is against the layers alone on the same lattice, per area of one interface, and a spacing is between the facing planes of atoms. The potential's step is the electrostatic potential in the vacuum above less that below, and so is positive where the dipole points up. An electron's vacuum level is that much higher below than above. The polarisation is the dipole per area, which is ε₀ times the step. The moved electrons are those that cross the middle of a gap as the layers are put together.", "known_errors": ["Against measurements, r²SCAN+rVV10's mean absolute error, as a share of their mean, is 16% for the steps of BN's and four dichalcogenides' parallel stacks of 2 to 6 layers (chiefly Wang et al., arXiv:2108.07659, and Cao et al., arXiv:2407.20303; 14 values, mostly too low; 18% in changes between like cases, with 13 of 16 the right way; mark met); 2.8% for a BN bilayer's steps up to 1.7 GPa (arXiv:2609.30491; 5 values, mostly too high; 13% in changes between like cases, with 10 of 10 the right way; mark met); 6% for the splittings at K between the layers of WSe₂ (2 values; 36% in changes between like cases, with 1 of 1 the right way; mark met); 7% for bilayers' shear modes (10 values, mostly too low; 29% in changes between like cases, with 4 of 4 the right way; mark met); 6% for their breathing modes (7 values, mostly too low; 48% in changes between like cases, with 5 of 5 the right way; mark met); 51% for a shear wall's width in WS₂ (Weston et al., arXiv:1911.12664, who don't define it; 1 value, too high; mark missed); 0.3% for hexagonal layers' lattice constants, against their bulk crystals' (11 values, mostly too high; 2.2% in changes between like cases, with 53 of 53 the right way; mark met); 1.6% for the distances between layers' middles, against their bulk crystals' (13 values, mostly too high; 3.4% in changes between like cases, with 67 of 67 the right way; mark met). The marks are our own, and were set beforehand.", "Barriers and binding energies weren't checked against measurements. In an early sample of these bilayers, the bridge's energy differs from the RPA's by 6% (40 cases, and 30% at worst) in r²SCAN+rVV10, and by 77% (40 cases, mostly above, and 124% at worst) in HSE06-D3(BJ). Neither the RPA nor HSE06-D3(BJ) has its own spacings, on which that energy depends steeply.", "The LDA has no long-range dispersion. Its binding energies in an early sample of bilayers differ from r²SCAN+rVV10's by 34% (144 cases, mostly below, and 50% at worst).", "In an early sample, Quantum ESPRESSO differs from VASP by 7% (47 cases, mostly below, and at worst −9.9 against +1.9 mV) in the step, and 11% (56 cases, mostly below, and 18% at worst) in the bridge's energy. Each such percentage is the sum of the differences' sizes over the sum of the values'. A later case can differ by more than the sample's worst.", "A Janus layer's own step differs between the codes through Quantum ESPRESSO's potentials, which were made for PBE. In one MoSSe layer its step is 11% under VASP's with PseudoDojo's and 5% over with SG15's, while harder potentials move VASP's by under 2%.", "Band edges and gaps weren't checked against measurements. These methods' gaps, HSE06's included, are usually under a free layer's quasiparticle gap."], "layers_from_the_bottom": [{"layer": "GaS", "structure": "of GaSe's type", "r²SCAN+rVV10": {"own_lattice_constant_A": 3.576, "strain_percent": 0.32, "size_of_its_own_step_V": 0.0}}, {"layer": "MgCl₂", "structure": "octahedral (T)", "r²SCAN+rVV10": {"own_lattice_constant_A": 3.613, "strain_percent": -0.69, "size_of_its_own_step_V": 0.0}}], "symmetry": "The two hollow stackings aren't related by symmetry, so they can differ in energy, and their dipoles needn't be opposite.", "lattice_constant_A": {"r²SCAN+rVV10": 3.588, "rev-vdW-DF2": 3.611, "optB86b-vdW": 3.603, "LDA": 3.541}, "binding_energy_in_the_lower_hollow_meV_per_A2": {"r²SCAN+rVV10": 12.8, "LDA": 7.23}, "stackings": {"first hollow": {"sites": "AbbA BaC", "spacing_A": {"r²SCAN+rVV10": 3.187, "rev-vdW-DF2": 3.154, "optB86b-vdW": 3.152, "LDA": 3.045}, "potential's_step_mV": {"r²SCAN+rVV10": 86.5, "rev-vdW-DF2": 93.9, "optB86b-vdW": 95.4, "LDA": 103.9, "HSE06-D3(BJ)": 76.0}, "upward_force_left_on_the_upper_layer_eV_per_A_per_cell": {"HSE06-D3(BJ)": -0.041}, "electrons_moved_up_1e12_per_cm2": {"r²SCAN+rVV10": [-2.12]}, "shear_mode_of_rigid_layers_per_cm": {"r²SCAN+rVV10": 17.9, "rev-vdW-DF2": 17.5, "optB86b-vdW": 17.8, "LDA": 18.0}, "breathing_mode_of_rigid_layers_per_cm": {"r²SCAN+rVV10": 37.2, "rev-vdW-DF2": 37.6, "optB86b-vdW": 38.2, "LDA": 37.3}, "gap_eV": {"r²SCAN+rVV10": 2.727, "rev-vdW-DF2": 2.395, "rev-vdW-DF2 with spin–orbit coupling": 2.393, "optB86b-vdW": 2.474, "LDA": 2.39, "HSE06": 3.209}, "valence_and_conduction_edges_against_the_vacuum_above_eV": {"r²SCAN+rVV10": [-6.36, -3.633], "rev-vdW-DF2": [-6.307, -3.913], "rev-vdW-DF2 with spin–orbit coupling": [-6.305, -3.912], "optB86b-vdW": [-6.279, -3.805], "LDA": [-6.274, -3.884], "HSE06": [-6.688, -3.479]}, "their_places": {"r²SCAN+rVV10": ["0.25 of the way from Γ to K, with 98% and 2% on the layers from the bottom", "M, with 100% and 0% on the layers from the bottom"], "rev-vdW-DF2 with spin–orbit coupling": ["0.25 of the way from Γ to K, with 97% and 3% on the layers from the bottom", "Γ, with 98% and 2% on the layers from the bottom"], "HSE06": ["0.25 of the way from Γ to K, with 98% and 2% on the layers from the bottom", "M, with 99% and 1% on the layers from the bottom"]}}, "second hollow": {"sites": "AbbA CbA", "energy_over_the_first_hollow_meV_per_cell": {"r²SCAN+rVV10": 1.51, "rev-vdW-DF2": -0.55, "optB86b-vdW": -0.58, "LDA": 1.44, "HSE06-D3(BJ)": -0.83}, "spacing_A": {"r²SCAN+rVV10": 3.174, "rev-vdW-DF2": 3.125, "optB86b-vdW": 3.122, "LDA": 3.02}, "potential's_step_mV": {"r²SCAN+rVV10": 103.5, "rev-vdW-DF2": 114.9, "optB86b-vdW": 116.8, "LDA": 134.5, "HSE06-D3(BJ)": 91.4}, "upward_force_left_on_the_upper_layer_eV_per_A_per_cell": {"HSE06-D3(BJ)": -0.043}, "electrons_moved_up_1e12_per_cm2": {"r²SCAN+rVV10": [-2.58]}, "shear_mode_of_rigid_layers_per_cm": {"r²SCAN+rVV10": 18.0, "rev-vdW-DF2": 18.3, "optB86b-vdW": 18.6, "LDA": 18.4}, "breathing_mode_of_rigid_layers_per_cm": {"r²SCAN+rVV10": 35.9, "rev-vdW-DF2": 36.7, "optB86b-vdW": 37.4, "LDA": 35.7}, "gap_eV": {"r²SCAN+rVV10": 2.712, "rev-vdW-DF2": 2.385, "rev-vdW-DF2 with spin–orbit coupling": 2.383, "optB86b-vdW": 2.459, "LDA": 2.371, "HSE06": 3.196}, "valence_and_conduction_edges_against_the_vacuum_above_eV": {"r²SCAN+rVV10": [-6.339, -3.627], "rev-vdW-DF2": [-6.282, -3.896], "rev-vdW-DF2 with spin–orbit coupling": [-6.279, -3.896], "optB86b-vdW": [-6.253, -3.794], "LDA": [-6.238, -3.868], "HSE06": [-6.67, -3.474]}, "their_places": {"r²SCAN+rVV10": ["0.25 of the way from Γ to K, with 98% and 2% on the layers from the bottom", "M, with 100% and 0% on the layers from the bottom"], "rev-vdW-DF2 with spin–orbit coupling": ["0.25 of the way from Γ to K, with 97% and 3% on the layers from the bottom", "Γ, with 98% and 2% on the layers from the bottom"], "HSE06": ["0.25 of the way from Γ to K, with 98% and 2% on the layers from the bottom", "M, with 100% and 0% on the layers from the bottom"]}}, "bridge": {"sites": "midway between the hollows", "energy_over_the_first_hollow_meV_per_cell": {"r²SCAN+rVV10": 11.29, "LDA": 10.45, "HSE06-D3(BJ)": 12.79}, "spacing_A": {"r²SCAN+rVV10": 3.279, "LDA": 3.145}, "potential's_step_mV": {"r²SCAN+rVV10": 81.8, "LDA": 102.4, "HSE06-D3(BJ)": 72.5}, "upward_force_left_on_the_upper_layer_eV_per_A_per_cell": {"HSE06-D3(BJ)": -0.042}}, "eclipsed": {"sites": "AbbA AcB", "energy_over_the_first_hollow_meV_per_cell": {"r²SCAN+rVV10": 51.64, "rev-vdW-DF2": 49.63, "optB86b-vdW": 53.24, "LDA": 40.05, "HSE06-D3(BJ)": 65.99}, "spacing_A": {"r²SCAN+rVV10": 3.757, "rev-vdW-DF2": 3.678, "optB86b-vdW": 3.665, "LDA": 3.643}, "potential's_step_mV": {"r²SCAN+rVV10": 32.1, "rev-vdW-DF2": 47.6, "optB86b-vdW": 51.6, "LDA": 38.4, "HSE06-D3(BJ)": 32.3}, "upward_force_left_on_the_upper_layer_eV_per_A_per_cell": {"HSE06-D3(BJ)": -0.045}}}, "sliding_between_the_hollows": {"change_in_the_step_from_the_first_to_the_second_mV": {"r²SCAN+rVV10": 17.0, "rev-vdW-DF2": 21.0, "optB86b-vdW": 21.5, "LDA": 30.6, "HSE06-D3(BJ)": 15.4}, "half_the_change_in_polarisation_pC_per_m": {"r²SCAN+rVV10": 0.075, "rev-vdW-DF2": 0.093, "optB86b-vdW": 0.095, "LDA": 0.135, "HSE06-D3(BJ)": 0.068}, "methods_agree_on_that_change's_sign": "yes", "methods_agree_on_the_lower_hollow": "no", "barrier_from_the_lower_hollow_meV_per_cell": {"r²SCAN+rVV10": 11.31, "LDA": 10.49}, "barrier_from_the_lower_hollow_meV_per_A2": {"r²SCAN+rVV10": 1.014, "LDA": 0.966}, "barrier_from_the_higher_hollow_meV_per_cell": {"r²SCAN+rVV10": 9.8, "LDA": 9.04}, "largest_shear_stress_out_of_the_lower_hollow_MPa": {"r²SCAN+rVV10": 239.0, "rev-vdW-DF2": 232.0, "optB86b-vdW": 241.0, "LDA": 229.0}}, "r²SCAN+rVV10_along_the_long_diagonal": {"shift_from_the_eclipsed_stacking_A": [0.0, 1.036, 2.071, 2.589, 3.107, 3.625, 4.143, 5.179], "energy_meV_per_cell": [51.64, 32.3, 0.0, 6.15, 11.29, 7.35, 1.51, 32.84], "spacing_A": [3.757, 3.513, 3.187, 3.241, 3.279, 3.231, 3.174, 3.515], "potential's_step_mV": [32.1, 53.5, 86.5, 82.3, 81.8, 93.8, 103.5, 55.5]}, "r²SCAN+rVV10_structure_in_the_first_hollow": {"cell_A": [[3.1072, -1.7939, 0.0], [3.1072, 1.7939, 0.0], [0.0, 0.0, 25.0]], "fractional_positions": {"S": "0.0000 0.0000 0.2903; 0.0000 0.0000 0.4735", "Ga": "0.3333 0.3333 0.3332; 0.3333 0.3333 0.4307", "Cl": "0.3333 0.3333 0.6010; 0.6667 0.6667 0.7112", "Mg": "0.0000 0.0000 0.6560"}}, "run_times": ["r²SCAN+rVV10 relaxation in VASP, 10 runs (3 to 4 atoms): 56 to 464 s each on 8 vCPUs (AMD EPYC, Intel Xeon).", "r²SCAN+rVV10 relaxation in VASP, 10 runs (4 to 7 atoms): 309 to 1,094 s each on 16 vCPUs (AMD EPYC, Intel Xeon).", "r²SCAN+rVV10 single point and bands in VASP, 2 runs (7 atoms): 321 to 566 s each on 32 vCPUs (AMD EPYC).", "r²SCAN+rVV10 single points in VASP, 2 runs (7 atoms): 768 to 808 s each on 16 vCPUs (AMD EPYC, Intel Xeon).", "rev-vdW-DF2 relaxation in VASP, 13 runs (3 to 7 atoms): 44 to 456 s each on 8 vCPUs (AMD EPYC, Intel Xeon).", "rev-vdW-DF2 relaxation in VASP, 5 runs (7 atoms): 264 to 431 s each on 16 vCPUs (AMD EPYC, Intel Xeon).", "rev-vdW-DF2 single point and bands in VASP, 2 runs (7 atoms): 233 to 273 s each on 16 vCPUs (AMD EPYC).", "rev-vdW-DF2 single point and bands with spin–orbit coupling in VASP, 2 runs (7 atoms): 797 to 884 s each on 32 vCPUs (AMD EPYC, Intel Xeon).", "rev-vdW-DF2 single points in VASP, 2 runs (7 atoms): 543 to 624 s each on 8 vCPUs (AMD EPYC).", "optB86b-vdW relaxation in VASP, 13 runs (3 to 7 atoms): 46 to 456 s each on 8 vCPUs (AMD EPYC, Intel Xeon).", "optB86b-vdW relaxation in VASP, 5 runs (7 atoms): 222 to 306 s each on 16 vCPUs (AMD EPYC, Intel Xeon).", "optB86b-vdW single point and bands in VASP, 2 runs (7 atoms): 120 to 128 s each on 16 vCPUs (AMD EPYC, Intel Xeon).", "optB86b-vdW single points in VASP, 2 runs (7 atoms): 450 to 615 s each on 8 vCPUs (AMD EPYC).", "LDA relaxation in VASP, 13 runs (3 to 7 atoms): 20 to 233 s each on 8 vCPUs (AMD EPYC, Intel Xeon).", "LDA relaxation in VASP, 5 runs (7 atoms): 141 to 359 s each on 16 vCPUs (AMD EPYC, Intel Xeon).", "LDA single point and bands in VASP, 2 runs (7 atoms): 108 to 123 s each on 16 vCPUs (Intel Xeon).", "LDA single points in VASP, 2 runs (7 atoms): 265 to 560 s each on 8 vCPUs (AMD EPYC).", "HSE06-D3(BJ) single point in VASP, 4 runs (7 atoms): 1,338 to 2,566 s each on 32 vCPUs (AMD EPYC, Intel Xeon).", "r²SCAN+rVV10 single points with spin in VASP, 2 runs (7 atoms): 579 to 605 s each on 16 vCPUs (AMD EPYC, Intel Xeon).", "r²SCAN+rVV10 single points of the layers, together and alone, in VASP, 2 runs (7 atoms): 312 to 365 s each on 16 vCPUs (AMD EPYC).", "r²SCAN+rVV10 relaxation in VASP (7 atoms): 540 s on 32 vCPUs (AMD EPYC)."]}